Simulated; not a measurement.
{"formula": "Ba2IrAuC", "space_group": "P4/mmm", "property": "optical response and colour of a metal", "method": {"name": "r²SCAN", "program": "dft", "known_error": "In our tests on 21 metals, its reflectance near 633 nm missed the measured one by 4 percentage points in the median, but by 19 to 28 in copper, TiN and AuAl₂, and in an earlier test by 38 in VN."}, "notes": ["The spectrum is that of independent particles, without local fields or spin–orbit coupling. The free electrons' damping isn't calculated, but taken as 0.1 eV. The transitions between bands are smeared by 0.1 eV, and their lifetimes, which would smooth peaks and dips, are left out.", "A reflectance is a flat surface's at normal incidence, and the colour is that of its mirror reflection in daylight. They and ε are means over polarisations. The film is free-standing and has that mean ε, and the sunlight is AM1.5G. The sphere is far smaller than the wavelength, and a value for a range is a mean over photon energy.", "r²SCAN puts the filled d bands of Au too high, so any transitions from them begin too low, in a true metal by some tenths of an eV.", "The lowest plasmon is taken as the first energy at which ε₁ rises through zero with an ε₂ under 2, or under 5 if that zero is sharp. The strongest peak of energy loss can lie far higher."], "values": {"unscreened_plasma_energy_of_free_electrons_eV": 4.13, "least_unscreened_plasma_energy_over_polarisations_eV": 2.73, "polarisation_of_plasmon_and_onset": "along c", "lowest_plasmon_eV": 2.82, "interband_onset_eV": null, "width_of_clear_window_above_plasmon_eV": 0.0, "reflectance_percent": {"450 nm": 29, "550 nm": 42, "633 nm": 46, "650 nm": 46}, "permittivity_at_633_nm": {"ε1": -0.36, "ε2": 11}, "interband_ε2": {"0.5 eV": 4.0, "0.75 eV": 5.5, "1 eV": 6.1, "1.25 eV": 6.0, "1.5 eV": 10, "2 eV": 10, "3 eV": 5.7, "5 eV": 5.6}, "plasmonic_quality_−ε1/ε2_at_633_nm": 0.03, "colour_CIELAB": {"L*": 72, "a*": -3, "b*": 13, "C*": 14}, "sunlight_absorbed_by_an_opaque_piece_percent": 56, "daylight_through_a_10_nm_film_percent": 45, "width_of_hyperbolic_range_eV": 0.09, "absorption_of_a_small_sphere_in_water_um2_per_um3": {"400 to 700 nm": 25, "700 to 1350 nm": 7.3}, "mean_interband_ε2_from_800_to_2500_nm": 6.3}, "structure": {"cell": {"a": 5.837, "c": 3.856}, "sites": [["Ba", "2e", 0, 0.5, 0.5], ["Ir", "1a", 0, 0, 0], ["Au", "1c", 0.5, 0.5, 0], ["C", "1b", 0, 0, 0.5]], "relaxed_in": "r²SCAN", "starting_structure": "a calculated one from the Alexandria database"}, "ground_state": {"method": "r²SCAN", "program": "dft", "energy_above_hull_meV_per_atom": 42, "magnetic_order": "none"}, "notes_on_the_results": {"notes": ["The free electrons' plasma energy is 4.13 eV (2.7 across c and 6.0 along c). The plasmon is given for light polarised along c, where the crystal conducts best. With the transitions between bands, the lowest plasmon lies at 2.82 eV, where that polarisation's ε₁ rises through zero and ε₂, with the free electrons' part, is 3.5. With such a loss a zero counts only if its width is under a fifth of its energy, and this one's width is 0.49 eV. By axis, the lowest plasmons are: none under 8 eV (a zero at 0.77 eV is too damped) across c and 2.82 eV along c.", "Up to 8 eV, the mean ε₂ of the transitions between bands has local peaks of 14 at 1.7 eV and 6.0 at 4.9 eV. For light polarised along c, the ε₂ of the transitions between bands is already over 1 at 0.3 eV, the lowest energy that is looked at, so no onset is given. It is over 1 at the plasmon, so no clear window, in which it would stay under 1, opens there.", "At 633 nm, by axis, ε is 3.2 + 11i across c and −7.5 + 12i along c. Depending on the polarisation, it reflects 39% across c and 61% along c, a contrast of 22 points.", "Between 0.5 and 5 eV, a small sphere of it in water absorbs with its most prominent peak at 2.67 eV, where its cross-section for each volume is 45 μm² per μm³ and ε is −2.8 + 3.3i for the polarisation that absorbs most. By 5 eV that cross-section has risen further, to 61. The sphere's plasmon needs ε₁ near −3.5 and a small ε₂.", "From 1.17 eV to 1.26 eV the crystal is hyperbolic: ε₁ is negative for one polarisation and positive for another, and in both larger in size than ε₂. The loss matters least at 1.24 eV, where ε is 7.3 + 6.4i across c and −8.9 + 7.5i along c. Its lower end is set by the positive ε₁, and just beyond it ε is 6.1 + 6.2i across c. Its upper end is set by the negative ε₁, and just beyond it ε is −7.2 + 7.8i along c."]}, "run_times": {"this_property": ["r²SCAN single point with independent-particle optics (5 atoms, 448 k-points, 112-point k-mesh for the optics, 85 bands, k·p interpolation between the k-points): 53 s on 4 vCPUs (Intel Xeon)."]}}